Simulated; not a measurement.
{"formula": "KScGeBr6", "space_group": "P-31c", "property": "spin–orbit splittings at the band edges", "method": {"name": "r²SCAN with spin–orbit coupling", "program": "dft", "known_error": "In our tests on 11 semiconductors with no atom heavier than tellurium, r²SCAN's split-off energies were typically 5% under the measured ones (in Carrier and Wei, arXiv:cond-mat/0403409), while its gaps are usually too narrow, and its spin splittings have had only one test against measurement (Sakano et al., arXiv:1205.3005)."}, "notes": ["The bands, and so the gap, were made self-consistent with spin–orbit coupling, with no atom moved.", "The crystal has an inversion, which with time reversal keeps every level twofold, so no band's spins are split.", "Coordinates of k are in the reciprocal axes of the conventional cell.", "The remaining notes are on the crystal's structure and ground state.", "The gap of a halide in r²SCAN+rVV10 is typically 25 to 35% too narrow, by our tests."], "structure": {"cell": {"a": 7.052, "c": 13.704}, "sites": [["K", "2b", 0, 0, 0], ["Sc", "2c", "1/3", "2/3", 0.25], ["Ge", "2d", "2/3", "1/3", 0.25], ["Br", "12i", 0.0144, 0.3767, 0.137]], "relaxed_in": "r²SCAN+rVV10", "starting_structure": "a calculated one from the Alexandria database"}, "values": {"r²SCAN_gap_without_the_coupling_eV": 2.99, "r²SCAN_gap_with_the_coupling_eV": 2.95, "valence_top_at": "near k = (0.42, −0.21, 0.08)", "conduction_bottom_at": "near k = (0.42, −0.21, 0.08)", "valence_spin_splitting_meV": 0, "valence_spin_splitting_coefficient_α_eV_Å": 0, "conduction_spin_splitting_meV": 0, "conduction_spin_splitting_coefficient_α_eV_Å": 0}, "ground_state": {"method": "r²SCAN+rVV10", "program": "dft", "energy_above_hull_meV_per_atom": 20, "magnetic_order": "none"}, "notes_on_the_results": {"notes": ["Without the coupling, neither edge is a threefold level that lies clear of the other bands, so no split-off energy is given."]}, "run_times": {"this_property": ["r²SCAN single point, 2 runs (18 atoms): 13 s (32 k-points) and 22 s (75 k-points) on 4 vCPUs (Intel Xeon).", "r²SCAN single point with band energies, 2 runs (18 atoms, 32 k-points): 14 s (bands at 51 k-points) and 15 s (bands at 29 k-points) on 16 vCPUs (Intel Xeon).", "r²SCAN+SOC single point with band energies (18 atoms, 32 k-points, with a search for the band edges over many further k-points): 15 s on 16 vCPUs (Intel Xeon).", "Together these used 14 vCPU-minutes."]}}